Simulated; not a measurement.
{"formula": "MgCrAs2O7", "space_group": "P2_1/c", "property": "relaxed structure and formation energy", "method": {"name": "r²SCAN+U (U = 1 eV on Cr)", "program": "dft", "known_error": "On oxides and halides with a U in our tests, it missed measured formation enthalpies by 0.03 eV per atom and volumes by 1% on average. Its competing phases and elements may have used any of our builds. Put on one zero, their energies agreed within 0.13 meV per atom in nine of ten, but about one magnetic run in fifty ended in another state."}, "notes": ["The hull is built from a list of measured and predicted phases of these elements, in the same method. Most of those were relaxed by a learned potential and then loosely by DFT, which in a few left the potential's cell as it was.", "The energies of the metals with a U, and of O₂, F₂ and Cl₂, each have a shift that is fitted to measured formation enthalpies.", "A label such as As1 counts that element's sites, in the structure's order.", "The formation energy is relative to hcp Mg, Cr's fitted energy, black As (not its usual form) and O₂'s fitted energy.", "In our tests on oxides, the gap in r²SCAN with a U missed measured ones by 0.5 eV on average, and was about as often too wide as too narrow.", "r²SCAN+U can choose the wrong magnetic order, or give one to a crystal that really has none."], "caution": "Some of these results are doubtful; see the notes after them.", "values": {"formation_energy_eV_per_atom": -1.89, "energy_above_hull_meV_per_atom": 108, "band_gap_eV": 1.53, "gap_is_direct": false, "least_direct_gap_eV": 1.57, "density_g_per_cm3": 4.14, "volume_Å3_per_atom": 12.32, "magnetic_order": "antiferromagnetic", "kind_of_order_is_decided_in_this_method": false, "net_moment_μB_per_formula_unit": 0.0, "dimensions_of_bonding": 3, "is_polar": false, "nearest_neighbours_Å": {"As–O": 1.65, "Cr–O": 2.0, "Mg–O": 2.04}, "neighbours": {"Mg": "6 O at 2.04 to 2.21 Å", "Cr": "5 O (4 at 2.00 to 2.07 and 1 at 2.44 Å)", "As1 and As2": "4 O at 1.65 to 1.75 Å [AsO₄ tetrahedron, angles 97 to 114°]", "O1": "1 As at 1.67 Å and 2 Mg at 2.09 and 2.12 Å", "O2, O5 and O7": "1 As at 1.68 to 1.69 Å, 1 Cr at 2.02 to 2.07 Å and 1 Mg at 2.09 to 2.21 Å", "O3": "1 As at 1.65 Å and 1 Cr at 2.00 Å (As–O–Cr 155°)", "O4": "2 As at 1.74 and 1.75 Å (134° apart)", "O6": "1 As at 1.66 Å, 1 Mg at 2.04 Å and 1 Cr at 2.44 Å"}, "shortest_distances_of_other_pairs_Å": {"Mg–Cr": 3.22, "Mg–Mg": 3.39}, "lowest_mixture_of_other_formulas": [{"formula": "Mg2As2O7", "space_group": "C2/m", "share_of_atoms": 0.5, "formation_energy_eV_per_atom": -2.141, "structure_is_from": "the Materials Project"}, {"formula": "CrAsO4", "space_group": "Pbcn", "share_of_atoms": 0.273, "formation_energy_eV_per_atom": -1.836, "structure_is_from": "our own calculations"}, {"formula": "CrAsO3", "space_group": "R-3", "share_of_atoms": 0.227, "formation_energy_eV_per_atom": -1.874, "structure_is_from": "our own calculations"}], "energy_above_that_mixture_meV_per_atom": 108}, "structure": {"cell": {"a": 7.219, "b": 8.569, "c": 9.592, "beta": 113.96}, "sites": [["Mg", "4e", 0.2341, 0.068, 0.1113], ["Cr", "4e", 0.2879, 0.0597, 0.6547], ["As", "4e", 0.0462, 0.7297, 0.7344], ["As", "4e", 0.4647, 0.7296, 0.0334], ["O", "4e", 0.0104, 0.5891, 0.6057], ["O", "4e", 0.1429, 0.2425, 0.7057], ["O", "4e", 0.1041, 0.5992, 0.1845], ["O", "4e", 0.2417, 0.653, 0.8961], ["O", "4e", 0.3698, 0.2414, 0.5491], ["O", "4e", 0.4282, 0.6002, 0.6], ["O", "4e", 0.4858, 0.0835, 0.3393]], "relaxed_in": "r²SCAN+U (U = 1 eV on Cr)", "before_relaxation": {"source": "a calculated one from the Materials Project", "space_group": "P2_1/c", "cell": {"a": 7.365, "b": 8.663, "c": 9.781, "beta": 113.66}, "sites": [["Mg", "4e", 0.2311, 0.0716, 0.1048], ["Cr", "4e", 0.299, 0.0565, 0.6649], ["As", "4e", 0.061, 0.7247, 0.7487], ["As", "4e", 0.4682, 0.7265, 0.0372], ["O", "4e", 0.0262, 0.5979, 0.607], ["O", "4e", 0.1366, 0.2383, 0.7006], ["O", "4e", 0.1439, 0.5991, 0.2315], ["O", "4e", 0.2441, 0.6367, 0.912], ["O", "4e", 0.3679, 0.2364, 0.5473], ["O", "4e", 0.4308, 0.5989, 0.5986], ["O", "4e", 0.474, 0.0863, 0.3284]]}}, "notes_on_the_results": {"notes": ["DFT reaches this structure both by itself and after a learned potential has taken the relaxation's first steps. No distortion of lower symmetry was looked for, except any that an order of spins or orbitals brings, so the crystal may be unstable against one.", "The lowest orders that were compared lie within 1 meV per magnetic atom of each other, so in this method the crystal would order only below about 10 K, if at all, unless other pairs of spins couple more strongly.", "The crystal's relaxation moved far from the starting structure.", "Through its 6 O, Mg shares edges with 1 Mg and 2 Cr, and corners with 6 As. Through its 5 O, Cr shares edges with 2 Mg, and corners with 5 As. Through its 4 O, As1 shares corners with 3 Mg, 2 Cr and 1 As (As–O–As 134°). Through its 4 O, As2 shares corners with 3 Mg, 3 Cr and 1 As (As–O–As 134°).", "No other structure of this formula was found to lie lower.", "The magnetic order is undecided, since the lowest states are too close to rank with confidence.", "The gap depends on the order: in r²SCAN+U and on the same k-points, another state, with a net moment of 4.0 μB per formula unit, has a gap that is 0.06 eV narrower.", "Occupations of the d shells' natural orbitals, out of 1 for each spin, with U = 1 eV on Cr: Cr, majority 0.99, 0.98 × 2, 0.95, 0.21 and minority 0.15, 0.06, 0.05, 0.04 × 2.", "The electrons with a U may settle in several states, and this is the lowest that a search found in this cell.", "The band gap is indirect, from the zone-boundary point k = (0.5, 0.5, 0) to Γ. The least direct gap lies at Γ. Here k is in the reciprocal axes of the conventional cell."]}, "run_times": {"relaxation_and_ground_state": ["The learned potential PET-OMat, first guess at the structure, which DFT may not use (44 atoms): 12 s on 4 vCPUs (Intel Xeon).", "r²SCAN+U single point, 24 runs (spin-polarised): from 10 s (44 atoms, 24 k-points, light settings) to 2.0 min (44 atoms, 72 k-points) on 16 vCPUs, summing to 11 min.", "r²SCAN+U search for the lowest filling of the orbitals, 2 runs (44 atoms, 6 k-points, spin-polarised, light settings): 70 to 80 s each on 4 vCPUs (AMD EPYC).", "r²SCAN+U search for the lowest filling of the orbitals (44 atoms, 6 k-points, spin-polarised, light settings): 13 s on 16 vCPUs (AMD EPYC).", "r²SCAN+U relaxation, 2 runs (44 atoms, 20 k-points, spin-polarised): 33 s (7 steps) and 36 s (8 steps) on 16 vCPUs (AMD EPYC).", "r²SCAN+U single point with band energies, 2 runs (44 atoms, 72 k-points, spin-polarised): 89 s (bands at 41 k-points) and 1.7 min (bands at 128 k-points) on 16 vCPUs (AMD EPYC).", "Together these used 4.4 vCPU-hours."]}}